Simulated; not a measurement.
{"formula": "Mg2NbPt9", "space_group": "P4/mmm", "property": "optical response and colour of a metal", "method": {"name": "r²SCAN", "program": "dft", "known_error": "In our tests on 21 metals, its reflectance near 633 nm missed the measured one by 4 percentage points in the median, but by 19 to 28 in copper, TiN and AuAl₂, and in an earlier test by 38 in VN."}, "notes": ["The spectrum is that of independent particles, without local fields or spin–orbit coupling. The free electrons' damping isn't calculated, but taken as 0.1 eV. The transitions between bands are smeared by 0.1 eV, and their lifetimes, which would smooth peaks and dips, are left out.", "A reflectance is a flat surface's at normal incidence, and the colour is that of its mirror reflection in daylight. They and ε are means over polarisations. The film is free-standing and has that mean ε, and the sunlight is AM1.5G. The sphere is far smaller than the wavelength, and a value for a range is a mean over photon energy.", "The lowest plasmon is taken as the first energy at which ε₁ rises through zero with an ε₂ under 2, or under 5 if that zero is sharp."], "values": {"unscreened_plasma_energy_of_free_electrons_eV": 4.11, "least_unscreened_plasma_energy_over_polarisations_eV": 3.58, "polarisation_of_plasmon_and_onset": "across c", "lowest_plasmon_eV": null, "interband_onset_eV": null, "reflectance_percent": {"450 nm": 64, "550 nm": 67, "633 nm": 65, "650 nm": 64}, "permittivity_at_633_nm": {"ε1": 4.4, "ε2": 46}, "interband_ε2": {"0.5 eV": 32, "0.75 eV": 37, "1 eV": 44, "1.25 eV": 35, "1.5 eV": 34, "2 eV": 46, "3 eV": 18, "5 eV": 6.0}, "colour_CIELAB": {"L*": 85, "a*": -1, "b*": 3, "C*": 3}, "sunlight_absorbed_by_an_opaque_piece_percent": 37, "daylight_through_a_10_nm_film_percent": 11, "width_of_hyperbolic_range_eV": 0.0, "absorption_of_a_small_sphere_in_water_um2_per_um3": {"400 to 700 nm": 9.7, "700 to 1350 nm": 3.2}, "mean_interband_ε2_from_800_to_2500_nm": 37}, "structure": {"cell": {"a": 3.944, "c": 11.803}, "sites": [["Mg", "2g", 0, 0, 0.3379], ["Nb", "1a", 0, 0, 0], ["Pt", "1c", 0.5, 0.5, 0], ["Pt", "2e", 0, 0.5, 0.5], ["Pt", "2h", 0.5, 0.5, 0.3334], ["Pt", "4i", 0, 0.5, 0.1648]], "relaxed_in": "r²SCAN", "starting_structure": "a calculated one from the Alexandria database"}, "ground_state": {"method": "r²SCAN", "program": "dft", "energy_above_hull_meV_per_atom": 3, "magnetic_order": "none"}, "notes_on_the_results": {"notes": ["The free electrons' plasma energy is 4.11 eV (4.3 across c and 3.6 along c). The plasmon is given for light polarised across c, where the crystal conducts best. That polarisation's ε₁ first rises through zero at 0.69 eV, but with an ε₂ of 40 that is too damped to count as a plasmon. That polarisation has no plasmon up to 24 eV.", "Up to 8 eV, the mean ε₂ of the transitions between bands has local peaks of 44 at 1.0 eV and 46 at 2.0 eV. For light polarised across c, the ε₂ of the transitions between bands is already over 1 at 0.3 eV, the lowest energy that is looked at, so no onset is given.", "The absorption of a small sphere of it in water has no strong, clear peak between 0.5 and 5 eV, but rises to 88 μm² per μm³ by 5 eV. The sphere's plasmon needs ε₁ near −3.5 and a small ε₂.", "From 0.60 eV to 0.68 eV, ε₁ is negative for one polarisation and positive for another. But to count as hyperbolic it has to be larger in size than ε₂ in both, and no such range is 0.05 eV wide. Within that stretch it comes nearest at 0.64 eV, where ε is −6.5 + 38i across c and 7.2 + 40i along c."]}, "run_times": {"this_property": ["r²SCAN single point with independent-particle optics (12 atoms, 324 k-points, 162-point k-mesh for the optics, 205 bands, k·p interpolation between the k-points): 2.3 min on 4 vCPUs (AMD EPYC)."]}}